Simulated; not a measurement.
{"formula": "Sc3Ga5O12", "space_group": "Ia-3d", "property": "point defect", "of": {"defect": "Si on Ga's site", "site": ["Ga", "24d", 0.375, 0, 0.25]}, "method": {"name": "HSE06 supercell at one k-point, with the atoms held where r²SCAN left them after a search in PBEsol, and corrected for its size", "program": "VASP 6.6.1, with our DFT code for the band gap and the permittivities, and pydefect 0.10.1 for the correction"}, "notes": ["Only the nearest neighbours are listed, so longer bonds may be left out.", "The remaining notes are on the crystal's structure and ground state.", "The gap in r²SCAN is typically 20 to 30% too narrow, by our tests."], "caution": "Some of these results are doubtful; see the notes after them.", "structure": {"cell": {"a": 11.95}, "sites": [["Sc", "24c", 0.125, 0, 0.25], ["Ga", "16a", 0, 0, 0], ["Ga", "24d", 0.375, 0, 0.25], ["O", "96h", 0.0242, 0.0596, 0.6519]], "relaxed_in": "r²SCAN", "starting_structure": "a calculated one from the Alexandria database"}, "values": {"host_band_gap_eV": 5.45, "stable_charges": [1, 0], "further_charges_may_be_stable": true, "transition_levels": [{"charges": "+1/0", "above_valence_band_eV": null, "below_conduction_band_eV": null}]}, "ground_state": {"method": "r²SCAN", "program": "our DFT code", "energy_above_hull_meV_per_atom": 51, "magnetic_order": "none"}, "notes_on_the_results": {"notes": ["Charges from +1 to −1 were calculated, in a supercell of 80 atoms whose images lie 10.3 Å apart. There, at one mean-value k-point, away from Γ, VASP relaxed eleven defect structures with PBEsol, and then, with r²SCAN, the best at each charge that the defect held. A relaxation stops, often at its first step in the second functional, once it is predicted to gain under 4 meV more in the first or 8 meV in the second, and that gain is counted. One that runs out of steps may have up to 50 meV left. The size correction (after Kumagai and Oba) uses a static permittivity of 21. Of two sites it is on the one that is lowest at a charge of +1, by 0.86 eV in PBEsol. Its other charges were started only there, and on another site its levels may differ.", "VASP then ran HSE06 on two of the defect's structures and on the perfect cell, with the atoms held. Those are the states that were stable in r²SCAN or might become so, and the hybrid hasn't tested any other charge. The valence-band top is the perfect cell's highest level, moved by r²SCAN's step from its k-point to the true top, and the gap of 5.4 eV is HSE06's by our DFT code.", "As the Fermi level rises through the gap, the defect's charge goes from +1 to 0. (+1/0) isn't settled: at a charge of 0, the study in r²SCAN, with self-interaction taken out, traps its electron, and the hybrid binds it less than that study does, and by under 0.6 eV if at all, on a structure from that study. It isn't known whether the defect can turn negative.", "Counting from the valence-band top, the study from r²SCAN's energies, in the same gap, has (+1/0) at 4.97 eV. That study's energy at a charge of 0 isn't plain r²SCAN's, whose self-interaction tends to spread a carrier. The trapped electron's energy is taken from its orbital, as calculated in the same structure without that carrier.", "At a charge of +1, it has 4 O at 1.63 Å, where Ga had 4 O at 1.83 Å.", "With self-interaction taken out, the study in r²SCAN traps an electron 0.47 eV from the conduction-band bottom, at a charge of 0. Methods can differ by half an eV or more on such a carrier, even on one structure.", "These further numbers aren't settled. A state at a charge of 0 isn't counted, since a carrier is bound less than in r²SCAN with its self-interaction taken out. If it is counted, then by HSE06's own states, at +1 and 0, (+1/0) lies 0.14 eV inside the conduction band.", "No starting structure put a second electron into the first one's distortion, so a state with two may lie lower than any here, which would deepen its level or add one.", "HSE06 often makes so wide a gap too narrow, by a few tenths of an eV or, in the widest, by over 2 eV, so levels may lie further from one edge or both than is given, and one just inside the true gap may be missed."], "on_the_method": {"known_error": "Twenty donors' levels were 0.13 eV from measured ones on average, but the eight deeper than 0.1 eV were 0.3 off and the worst 1.2."}}, "run_times": {"this_property": ["Our DFT code, r²SCAN single point (80 atoms, 3×3×3 k-mesh): 19 s on 4 vCPUs (Intel Xeon 6975P-C).", "Our DFT code, HSE06 single point (80 atoms, 2×2×2 k-mesh): 4.2 min on 16 vCPUs (Intel Xeon).", "Our DFT code, r²SCAN single point with band energies (80 atoms, 3×3×3 k-mesh, bands at 4 k-points): 25 s on 4 vCPUs (Intel Xeon 6975P-C).", "Our DFT code, r²SCAN DFPT Γ-point phonons, permittivity and Born charges with their ground state (80 atoms, 3×3×3 k-mesh, further k-points of its own for the field's response): 11 s on one H100 GPU.", "pydefect, finite-size charge corrections, 17 runs: 2 to 4 s each on 4 vCPUs, summing to 38 s.", "Its runs, timed or not, include those on the perfect crystal, and the semilocal search for the defect's structures."]}}